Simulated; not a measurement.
{"formula": "EuZrS3", "space_group": "Pnma", "property": "magnetic ordering temperature, exchange couplings and magnons", "method": {"name": "r²SCAN+U (U = 5.4 eV on Eu) linear response, with a classical Monte Carlo", "program": "The DFT code and UppASD 6.0.2", "known_error": "It gave 0.5 to 2.9 times the measured one, and came within a quarter for none."}, "notes": ["These values belong to the calculated collinear order, which may well not be the real one, and another order would have others.", "The spins are turned slightly, with all the electrons free to relax, and the energy is mapped on E = −Σ J e·e over pairs of unit vectors, so a positive J favours parallel spins.", "The magnons are from linear spin-wave theory without anisotropy.", "The Curie–Weiss temperature is much rougher than an ordering temperature, and can have the wrong sign where couplings compete.", "A coupling's neighbours are the number of such pairs that an atom of its first site has, on average.", "With the same couplings, quantum spins S would have mean-field and Curie–Weiss temperatures (S + 1)/S times as large as these classical ones.", "The model leaves out the spins' dipolar energy, which matters where they order at a few kelvin.", "With a U the couplings and magnons may still be too strong. Classical spins order too low, which can hide that in the temperature.", "The remaining notes are on the crystal's structure and ground state.", "r²SCAN can make the volume of a compound of divalent Eu 5% too small.", "r²SCAN puts europium's filled 4f states too high, so the real gap may be much wider than r²SCAN's.", "r²SCAN can choose the wrong magnetic order, or give one to a crystal that really has none."], "caution": "The crystal's structure or ground state is in some doubt; see the notes after the results.", "structure": {"cell": {"a": 7.153, "b": 9.689, "c": 6.621}, "sites": [["Eu", "4c", 0.0924, 0.25, 0.4674], ["Zr", "4a", 0, 0, 0], ["S", "4c", 0.4733, 0.25, 0.6141], ["S", "8d", 0.192, 0.5571, 0.6837]], "relaxed_in": "r²SCAN", "starting_structure": "a calculated one from the Materials Project"}, "values": {"neel_temperature_K": 2.9, "mean_field_temperature_K": 3.8, "curie_weiss_temperature_K": -1.5, "model_keeps_the_order": true, "magnon_bandwidth_meV": 0.41, "fastest_magnon_speed_km_per_s": 0.15, "slowest_magnon_speed_km_per_s": 0.07, "mean_spins_with_what_they_induce_μB": {"Eu": 7.0}, "chief_couplings": [{"pair": "Eu–Eu", "distance_Å": 4.59, "neighbours": 2, "spins": "parallel", "J_meV": 0.08}, {"pair": "Eu–Eu", "distance_Å": 5.18, "neighbours": 2, "spins": "parallel", "J_meV": -0.07}, {"pair": "Eu–Eu", "distance_Å": 6.29, "neighbours": 4, "spins": "opposed", "J_meV": -0.12}, {"pair": "Eu–Eu", "distance_Å": 6.62, "neighbours": 2, "spins": "parallel", "J_meV": 0.1}, {"pair": "Eu–Eu", "distance_Å": 7.15, "neighbours": 2, "spins": "parallel", "J_meV": 0.04}, {"pair": "Eu–Eu", "distance_Å": 7.59, "neighbours": 2, "spins": "opposed", "J_meV": -0.1}]}, "ground_state": {"method": "r²SCAN", "program": "dft", "energy_above_hull_meV_per_atom": 0, "magnetic_order": "antiferromagnetic", "kind_of_order_is_decided_in_this_method": false}, "notes_on_the_results": {"notes": ["Europium's couplings are weak, so they can be sensitive to the PAW data, to the U, and to the orbitals on which that acts, which here are orthogonalised pseudo-atomic ones.", "In this calculation it is an insulator.", "All of one atom's couplings add up to: Eu +0.99 meV. In such a sum each counts as positive where it favours this order. The model fades them out between 7 and 14 Å, and each sum is of the faded ones, though the chief couplings are given whole. In the model, parallel spins lie 0.70 meV per spin above this order, with the structure held.", "In the model this order is stable against every small turn, so no spiral, canting or other order lies lower.", "The response is on a k-mesh of 54 points, with a smearing of 0.05 eV.", "The remaining notes are on the crystal's structure and ground state.", "The magnetic order is undecided, since the lowest states are too close to rank with confidence."]}, "run_times": {"this_property": ["r²SCAN+U single point (20 atoms, 36 k-points, spin-polarised, light settings): 32 s on 4 vCPUs (AMD EPYC).", "r²SCAN+U single point with exchange couplings (20 atoms, 54 k-points, spin-polarised): 5.3 min on 16 vCPUs (Intel Xeon).", "UppASD, classical Heisenberg Monte Carlo temperature scan with the model's ground state and spin waves (4 spins and 188 couplings per cell, supercells of some thousands of spins): 1.7 min on 2 vCPUs (AMD EPYC).", "Together these used 90 vCPU-minutes."]}}